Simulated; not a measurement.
{"formula": "KCaBeBr5", "space_group": "C2/c", "property": "relaxed structure and formation energy", "method": {"name": "r²SCAN+rVV10", "program": "dft"}, "notes": ["A learned potential took the relaxation's first steps, and DFT finished it. No distortion of lower symmetry was looked for, except any that an order of spins or orbitals brings, so the crystal may be unstable against one.", "The hull is built from a list of measured and predicted phases of these elements, in the same method. Most of those were relaxed by a learned potential and then loosely by DFT, which in a few left the potential's cell as it was.", "A label such as Br1 counts that element's sites, in the structure's order.", "The formation energy is relative to bcc K, fcc Ca, hcp Be and solid Br₂.", "Our list of phases has no other structure of this formula, so none was compared.", "The gap of a halide in r²SCAN+rVV10 is typically 25 to 35% too narrow, by our tests."], "values": {"formation_energy_eV_per_atom": -1.771, "energy_above_hull_meV_per_atom": 34, "cohesive_energy_eV_per_atom": 3.57, "band_gap_eV": 5.27, "gap_is_direct": true, "least_direct_gap_eV": 5.27, "density_g_per_cm3": 3.26, "volume_Å3_per_atom": 31.05, "magnetic_order": "none", "dimensions_of_bonding": 3, "is_polar": false, "nearest_neighbours_Å": {"Be–Br": 2.19, "Ca–Br": 2.74, "K–Br": 3.12}, "neighbours": {"K": "9 Br (5 at 3.12 to 3.27 and 4 at 3.98 to 4.13 Å) and 1 Be at 3.96 Å", "Ca": "6 Br (2 at 2.74, 2 at 2.93 and 2 at 2.97 Å) [CaBr₆ octahedron, angles 85 to 95°]", "Be": "4 Br (2 at 2.19 and 2 at 2.22 Å) [BeBr₄ tetrahedron, angles 105 to 113°]", "Br1": "2 Ca at 2.74 Å (129° apart) and 1 K at 3.12 Å", "Br2": "1 Be at 2.19 Å, 1 Ca at 2.93 Å and 2 K at 3.27 and 3.98 Å", "Br3": "1 Be at 2.22 Å, 1 Ca at 2.97 Å and 2 K at 3.25 and 4.13 Å"}, "lowest_mixture_of_other_formulas": [{"formula": "KCaBr3", "space_group": "Cmcm", "share_of_atoms": 0.625, "formation_energy_eV_per_atom": -2.205, "structure_is_from": "the Materials Project"}, {"formula": "BeBr2", "space_group": "Ibam", "share_of_atoms": 0.375, "formation_energy_eV_per_atom": -1.137, "structure_is_from": "the Materials Project"}], "energy_above_that_mixture_meV_per_atom": 34}, "structure": {"cell": {"a": 9.128, "b": 12.069, "c": 9.885, "beta": 114.18}, "sites": [["K", "4e", 0, 0.3575, 0.25], ["Ca", "4a", 0, 0, 0], ["Be", "4e", 0, 0.6859, 0.25], ["Br", "4e", 0, 0.0986, 0.25], ["Br", "8f", 0.1231, 0.2134, 0.6435], ["Br", "8f", 0.1699, 0.4194, 0.9295]], "relaxed_in": "r²SCAN+rVV10", "before_relaxation": {"source": "a calculated one from the Alexandria database", "space_group": "C2/c", "cell": {"a": 9.385, "b": 12.216, "c": 10.222, "beta": 114.58}, "sites": [["K", "4e", 0, 0.3529, 0.25], ["Ca", "4a", 0, 0, 0], ["Be", "4e", 0, 0.6855, 0.25], ["Br", "4e", 0, 0.0926, 0.25], ["Br", "8f", 0.1162, 0.2145, 0.6421], ["Br", "8f", 0.1702, 0.4208, 0.92]]}}, "notes_on_the_results": {"notes": ["Through its 6 Br, Ca shares corners with 2 Ca (Ca–Br–Ca 129°) and 4 Be. Through its 4 Br, Be shares corners with 4 Ca. That count leaves out K.", "No moments survive from a start with parallel spins.", "The band gap is direct, at Γ."], "on_the_method": {"known_error": "On compounds with a large volume per atom in our tests, it missed measured formation enthalpies by 0.06 eV per atom and volumes by 1.7% on average. Its competing phases and elements may have used any of our builds. Put on one zero, their energies agreed within 0.13 meV per atom in nine of ten, but about one magnetic run in fifty ended in another state."}}, "run_times": {"relaxation_and_ground_state": ["The learned potential PET-MAD, first guess at the structure, which DFT may not use (16 atoms): 10 s on 4 vCPUs (Intel Xeon).", "r²SCAN+rVV10 single point, 2 runs (16 atoms): 9 s (3×3×3 k-mesh, spin-polarised) and 10 s (84 k-points) on 16 vCPUs (Intel Xeon).", "r²SCAN+rVV10 relaxation (16 atoms, 3×3×3 k-mesh, 5 steps): 16 s on 16 vCPUs (Intel Xeon).", "r²SCAN+rVV10 single point with band energies (16 atoms, 3×3×3 k-mesh, bands at 55 k-points): 16 s on 16 vCPUs (Intel Xeon).", "r²SCAN+rVV10 single point with band energies (16 atoms, 3×3×3 k-mesh, bands at 5 k-points): 14 s on 4 vCPUs (Intel Xeon).", "Together these used 15 vCPU-minutes."]}}